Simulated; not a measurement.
{"formula": "Y2O2S", "space_group": "P-3m1", "property": "band gap", "method": {"name": "HSE06, without phonons or spin–orbit coupling, but for the values that name the coupling", "program": "dft"}, "structure": {"cell": {"a": 3.792, "c": 6.6}, "sites": [["Y", "2d", "1/3", "2/3", 0.2831], ["O", "2d", "1/3", "2/3", 0.6292], ["S", "1a", 0, 0, 0]], "relaxed_in": "r²SCAN", "starting_structure": "a calculated one from the Materials Project"}, "values": {"band_gap_eV": 4.14, "gap_type": "indirect", "valence_top_at": "A", "conduction_bottom_at": "K", "least_direct_gap_eV": 4.39, "least_direct_gap_at": "Γ", "band_gap_with_spin_orbit_eV": 4.11}, "measured": ["Measured: band gap 4.7 eV.", "Measured: band gap 4.6 eV.", "Measured: band gap 4.8 eV."], "ground_state": {"method": "r²SCAN", "program": "dft", "energy_above_hull_meV_per_atom": 0, "band_gap_eV": 3.41, "magnetic_order": "none"}, "notes_on_the_results": {"notes": ["The gap with spin–orbit coupling is HSE06's, less the 0.03 eV that the coupling takes from the gap in r²SCAN on this structure."], "on_the_method": {"known_error": "In our tests on crystals other than halides to which it gave 4 to 6 eV, HSE06 missed 14 measured band gaps by 0.4 eV on average, nearly always too narrow, and 28 edges of absorption by as much, either way."}}, "run_times": {"this_property": ["HSE06 single point with band energies (5 atoms, 75 k-points, bands at 3 k-points): 8 s on 16 vCPUs (Intel Xeon).", "r²SCAN+SOC single point with band energies (5 atoms, 144 k-points, with a search for the band edges over many further k-points): 6 s on 16 vCPUs (AMD EPYC).", "Together these used 3.7 vCPU-minutes.", "Of these, the runs added for a study of the band edges with spin–orbit coupling (methods run: r²SCAN+SOC) used 96 vCPU-seconds.", "A calculation may also rest on runs that weren't added for it."]}}